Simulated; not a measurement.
{"formula": "RuRhPt4", "space_group": "P4/mmm", "property": "altermagnetism and spin splitting", "method": {"name": "r²SCAN", "program": "dft", "known_error": "Its classing of a given order agreed with a second analysis for all 137 antiferromagnets in our tests, so it is as sure as the calculated order and structure."}, "notes": ["The values leave out spin–orbit coupling.", "The remaining notes are on the crystal's structure and ground state.", "The magnetic orders were compared without spin–orbit coupling, which is strong on Rh, and can change which is lowest.", "r²SCAN can give a metal moments that are too large, or that the real one lacks, and can choose the wrong order."], "caution": "The crystal's structure or ground state is in some doubt; see the notes after the results.", "structure": {"cell": {"a": 2.743, "c": 11.792}, "sites": [["Ru", "1a", 0, 0, 0], ["Rh", "1d", 0.5, 0.5, 0.5], ["Pt", "2g", 0, 0, 0.3355], ["Pt", "2h", 0.5, 0.5, 0.159]], "relaxed_in": "r²SCAN", "starting_structure": "a calculated one from the Alexandria database"}, "values": {"is_altermagnet": false, "largest_spin_moment_within_a_sphere_μB": 1.1}, "ground_state": {"method": "r²SCAN", "program": "dft", "energy_above_hull_meV_per_atom": 11, "magnetic_order": "antiferromagnetic", "kind_of_order_is_decided_in_this_method": false}, "notes_on_the_results": {"notes": ["In the calculated order, spins are parallel out to 11.64 Å, and opposed in all of the Rh–Rh pairs at 11.79 Å and in all at 12.11 Å. The real crystal's pattern can be another.", "It isn't an altermagnet, since a translation takes one spin's atoms to the other's, which makes the two spins' bands the same at every k-point. None of the orders that were searched is one.", "The remaining notes are on the crystal's structure and ground state.", "The magnetic order is undecided, since the lowest states are too close to rank with confidence."]}}